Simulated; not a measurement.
{"formula": "BaRhSb2", "space_group": "Cmcm", "property": "electric field gradients and quadrupole couplings", "method": {"name": "r²SCAN+rVV10", "program": "dft", "known_error": "In our tests on 74 crystals, 83 quadrupole couplings of various elements lay typically 10% from the measured ones, and within 25% four times in five, though small ones can be far off."}, "notes": ["The gradients are for atoms at rest. Vzz is the tensor's principal value of largest size. A coupling is the size of eQVzz/h, for the isotope's tabulated quadrupole moment Q (Stone, IAEA, INDC(NDS)-0833, 2021). A site's number counts its element's sites in the structure's order.", "Spin–orbit coupling is left out, which can move the gradients at and beside Sb. In our tests it moved some heavy elements' by next to nothing, and Bi's in Bi₂Se₃ by over half."], "caution": "Some of these results are doubtful; see the notes after them.", "values": {"sites": {"Ba": {"Vzz_1e21_V_per_m2": 1.7, "asymmetry": 0.83, "isotope": "137Ba", "quadrupole_coupling_size_MHz": 9.72, "highest_NQR_line_MHz": 5.39}, "Rh": {"Vzz_1e21_V_per_m2": -3.94, "asymmetry": 0.51}, "Sb1": {"Vzz_1e21_V_per_m2": -27.3, "asymmetry": 0.94, "Vzz_axis": "along a", "isotope": "121Sb", "quadrupole_coupling_size_MHz": 359, "highest_NQR_line_MHz": 95.9}, "Sb2": {"Vzz_1e21_V_per_m2": -17.2, "asymmetry": 0.21, "Vzz_axis": "along b", "isotope": "121Sb", "quadrupole_coupling_size_MHz": 225, "highest_NQR_line_MHz": 67.0}}}, "structure": {"cell": {"a": 4.838, "b": 18.488, "c": 4.829}, "sites": [["Ba", "4c", 0, 0.1063, 0.25], ["Rh", "4c", 0, 0.3108, 0.25], ["Sb", "4c", 0, 0.4518, 0.25], ["Sb", "4c", 0, 0.7496, 0.25]], "relaxed_in": "r²SCAN+rVV10", "starting_structure": "a calculated one, made by putting other elements into a structure from the Materials Project or the Crystallography Open Database and relaxing it with the learned potential PET-OMat"}, "ground_state": {"method": "r²SCAN+rVV10", "program": "dft", "energy_above_hull_meV_per_atom": 0, "magnetic_order": "none"}, "notes_on_the_results": {"notes": ["By Löwdin's projections, Sb1's p orbital along the axis of Vzz holds 1.34 electrons, and the two across it 1.03 each on average; Sb2's p orbital along the axis of Vzz holds 1.24 electrons, and the two across it 1.04 each on average. These counts move charge from anions to cations, so they compare only between sites with like neighbours, and to about 0.03 electron. In our tests such counts followed large changes of a gradient, but not always those of about 10%.", "At Ba and Rh, a coarser mesh of k-points may change the gradient by up to a quarter, or by 0.04 × 10²¹ V/m² where it is small.", "Where the asymmetry is near 1, Vzz's sign and axis say little."]}, "run_times": {"this_property": ["r²SCAN+rVV10 single point with electric field gradients, 2 runs (8 atoms): 17 s (896 k-points) and 31 s (1,728 k-points) on 16 vCPUs (AMD EPYC).", "r²SCAN+rVV10 single point (8 atoms, 400 k-points): 34 s on 4 vCPUs (AMD EPYC).", "Together these used 15 vCPU-minutes."]}}